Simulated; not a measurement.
{"what": "Decomposition of CH3CH2NCH2 in the gas", "formula": "C3H7N", "about": "The first step by which one uncharged molecule falls into two, in the gas, which competes with atomic layer deposition. Routes of several steps, chains of radicals, reactions between molecules and those on surfaces weren't searched, and any of them can be far faster. The molecule is a precursor, a co-reactant or a possible by-product of a cycle that deposits a conductor, and may never have been made. Formulas show which atoms are joined, and no multiple bonds.", "method": {"program": "The DFT code, in Gaussian basis sets, with all electrons and scalar relativity (X2C), but for the values that are marked as in plane waves.", "search": "The learned potential OrbMol-v2 searched each species' shapes, conformers and spins. It also ranked the breaking of every bond outside a ring, and the usual eliminations, in which an atom or group moves through a ring of up to six to another that then leaves. It sought the saddles of up to six with low products. DFT followed the loss of each ligand from a metal, and what the potential found likeliest of the rest. Retro-ene steps, those that break two bonds of a ring, and most within one alkyl group weren't searched.", "structures": "The lowest few forms of each low spin, and the saddles, were relaxed in PBE0-D3(BJ), which also gave the harmonic vibrations. That used x2c-TZVPPall on C and H, and the energies' basis on other atoms.", "energies": "Single points on those structures, each with a search for lower electronic states, in x2c-TZVPPall (quadruple zeta from K on) with added diffuse functions, and with no counterpoise correction. Open shells are unrestricted, and so is a singlet where that lowers it. Each species has the spin that is lowest in ωB97M-V, which is the main method, and a saddle has the molecule's. ωB97M(2) is a double hybrid, which can fail badly for a partly filled d shell.", "CCSD(T)": "On restricted Hartree–Fock orbitals, in x2c-TZVPPall, plus MP2's change on going to x2c-QZVPPall with added diffuse functions. Hf to Hg instead have cc-pwCVTZ-PP and cc-pwCVQZ-PP, with core potentials. The valence is correlated, with any shells just under it. It isn't extrapolated to a complete basis.", "plane_waves": "Four functionals that are used on metals' surfaces are shown for comparison, and enter no rate. They are PAW single points on the same structures and spins, with 10 Å or more between periodic images, and cutoffs centred on 510 or 570 eV. RPBE has no dispersion, and optB88-vdW is close kin to rev-vdW-DF2, so their agreement shows little.", "thermal_terms": "An ideal gas of rigid rotors with unscaled harmonic vibrations, in one conformer. The entropy of modes under about 100 cm⁻¹ is damped by Grimme's formula. All the methods share these terms, and the spin–orbit shift.", "charges_and_bond_orders": "Intrinsic charges come from the DFT code's own form of intrinsic atomic orbitals, and bond orders are Wiberg–Mayer indices in similar orbitals.", "rates": "A channel with a saddle has transition-state theory's rate, with no tunnelling. One without is a rough ceiling, as no path was calculated: the equilibrium constant, times the rate at which its products would rejoin at every collision of hard spheres 5 Å across. That ceiling and kT/h cap every channel. A barrier to rejoining, a change of spin or the need to line up can make the real rate lower by powers of ten. Each is then slowed to 100 Pa of N2 by Lindemann and Hinshelwood's formula, with strong collisions and harmonic states. They're forward rates alone, and an error of 10 kJ/mol changes one 8-fold at 300 °C. The shared entropies' error can be tenfold too, and isn't in the spread."}, "check_against_measurements": "On 36 measured main-group bond enthalpies (nearly all to H, halogens or alkyls, and none of them to Ga or In), ωB97M-V is off by a mean of 10 kJ/mol (3.1%), and passes the marks that were set beforehand. Against 5 measured rates of silanes' and aluminium alkyls' eliminations at high pressure, the rates were off by a mean factor of 18.1 in ωB97M-V, 19.8 in PBE0-D3(BJ) and 86.0 in r²SCAN-D4. As free-energy barriers, in ωB97M-V, 8 differences between them of over 0.2 eV (0.68 on average) were 29% off, and 100% had the right sign. So ωB97M-V missed our pass mark (tenfold, with differences under 50% off and 85% right in sign). No transition metal's rate was checked, nor the slowing at low pressure.", "searched": {"starts_of_the_molecule": 32, "channels_ranked_by_the_learned_potential": 7, "saddles_sought": 1, "saddles_that_it_found": 0}, "doubts": ["A molecule with a ring or a multiple bond often falls apart fastest by a shift of hydrogen, a retro-ene step or its ring's opening, which the total lacks.", "Some of these results are doubtful; see the notes after them."], "channels": [{"reaction": "CH3CH2NCH2 → C2H5 + CH2N", "how": "a covalent bond breaks", "products_less_the_molecule": {"enthalpy_at_298_K_kJ_per_mol": {"ωB97M-V": 304.5, "PBE0-D3(BJ)": 296.1, "r²SCAN-D4": 271.7, "ωB97M(2)": 311.5, "CCSD(T)": 303.9}, "agreement": "They agree on its sign, and span 40 kJ/mol, or 13% of ωB97M-V's.", "the_same_in_plane_waves": {"rev-vdW-DF2": 302.8, "r²SCAN+rVV10": 274.1, "optB88-vdW": 293.6, "RPBE": 264.7}, "PBE0-D3(BJ)_entropy_at_298_K_and_1_bar_J_per_mol_K": 182}, "ceiling_on_the_forward_rate_at_300_°C": {"log10_per_s_in_100_Pa_of_N2": {"ωB97M-V": -8.7, "PBE0-D3(BJ)": -8.0, "r²SCAN-D4": -6.3, "ωB97M(2)": -9.2, "CCSD(T)": -8.6}, "in_ωB97M-V": {"at_high_pressure": {"log10_per_s": -8.2, "Arrhenius_energy_kJ_per_mol": 304, "log10_of_the_prefactor_per_s": 19.5}, "log10_of_the_share_of_10_Pa_of_this_reactant_that_this_step_alone_would_split_at_equilibrium": -7.1}}}, {"reaction": "CH3CH2NCH2 → CH2NCH2 + CH3", "how": "a covalent bond breaks", "products_less_the_molecule": {"enthalpy_at_298_K_kJ_per_mol": {"ωB97M-V": 324.9, "PBE0-D3(BJ)": 310.7, "r²SCAN-D4": 281.6, "ωB97M(2)": 333.4, "CCSD(T)": 323.5}, "agreement": "They agree on its sign, and span 52 kJ/mol, or 16% of ωB97M-V's.", "the_same_in_plane_waves": {"rev-vdW-DF2": 312.6, "r²SCAN+rVV10": 283.4, "optB88-vdW": 304.5, "RPBE": 281.3}, "PBE0-D3(BJ)_entropy_at_298_K_and_1_bar_J_per_mol_K": 153}, "ceiling_on_the_forward_rate_at_300_°C": {"log10_per_s_in_100_Pa_of_N2": {"ωB97M-V": -11.4, "PBE0-D3(BJ)": -10.1, "r²SCAN-D4": -7.6, "ωB97M(2)": -12.2, "CCSD(T)": -11.3}, "in_ωB97M-V": {"at_high_pressure": {"log10_per_s": -11.4, "Arrhenius_energy_kJ_per_mol": 327, "log10_of_the_prefactor_per_s": 18.4}, "log10_of_the_share_of_10_Pa_of_this_reactant_that_this_step_alone_would_split_at_equilibrium": -8.7}}}, {"reaction": "CH3CH2NCH2 → C2H4 + CH2NH", "how": "an elimination", "products_less_the_molecule": {"enthalpy_at_298_K_kJ_per_mol": {"ωB97M-V": 91.3, "PBE0-D3(BJ)": 107.1, "r²SCAN-D4": 99.7, "ωB97M(2)": 94.0, "CCSD(T)": 87.4}, "agreement": "They agree on its sign, and span 20 kJ/mol, or 22% of ωB97M-V's.", "the_same_in_plane_waves": {"rev-vdW-DF2": 95.3, "r²SCAN+rVV10": 102.6, "optB88-vdW": 91.0, "RPBE": 71.4}, "PBE0-D3(BJ)_entropy_at_298_K_and_1_bar_J_per_mol_K": 149}, "saddle": "In 48 tries the learned potential found no saddle that joins these, which doesn't show that there is none. It has no rate."}], "these_channels_together": {"conditions": "10 Pa of the vapour in 100 Pa of N2. In ωB97M-V at 300 °C the fastest is CH3CH2NCH2 → C2H5 + CH2N, which has only a ceiling. It's for single molecules, with no oligomer counted.", "fastest_of_them_at_300_°C": "the same in every method", "log10_of_the_ceiling_on_the_forward_rate_per_s": {"100 °C": {"ωB97M-V": -23.1, "PBE0-D3(BJ)": -22.0, "r²SCAN-D4": -18.8, "ωB97M(2)": -24.1, "CCSD(T)": -23.0}, "200 °C": {"ωB97M-V": -14.3, "PBE0-D3(BJ)": -13.4, "r²SCAN-D4": -11.1, "ωB97M(2)": -15.0, "CCSD(T)": -14.2}, "300 °C": {"ωB97M-V": -8.7, "PBE0-D3(BJ)": -8.0, "r²SCAN-D4": -6.3, "ωB97M(2)": -9.2, "CCSD(T)": -8.6}, "400 °C": {"ωB97M-V": -4.9, "PBE0-D3(BJ)": -4.4, "r²SCAN-D4": -3.0, "ωB97M(2)": -5.3, "CCSD(T)": -4.9}}, "spread_across_methods_in_powers_of_ten": {"100 °C": 5.3, "200 °C": 3.9, "300 °C": 2.9, "400 °C": 2.3}, "°C_at_which_the_ceiling_on_the_forward_rate_reaches_0.01_per_s": {"ωB97M-V": 510, "PBE0-D3(BJ)": 490, "r²SCAN-D4": 440, "ωB97M(2)": 525, "CCSD(T)": 510}, "°C_at_which_CH3CH2NCH2 → C2H5 + CH2N_alone_would_split_1%_of_10_Pa_of_its_reactant_at_equilibrium": {"ωB97M-V": 630, "PBE0-D3(BJ)": 600, "r²SCAN-D4": 530, "ωB97M(2)": 650, "CCSD(T)": 625}}, "species": [{"species": "CH3CH2NCH2", "spin_in_ωB97M-V": "singlet", "in_PBE0-D3(BJ)": {"bond_lengths_Å": {"C–H": [1.09, 1.1], "C–N": [1.26, 1.44], "C–C": [1.52]}, "dipole_moment_D": 1.45, "highest_filled_level_eV": -7.34, "orbital_gap_eV": 6.88, "zero_point_energy_kJ_per_mol": 254.6, "entropy_at_298_K_J_per_mol_K": 297, "atoms_Å": "C 0.000 0.000 0.000; H -0.613 0.066 -0.909; H 0.817 0.711 0.106; N -0.204 -0.849 0.905; C -1.291 -1.782 0.727; H -1.844 -1.592 -0.206; H -1.985 -1.633 1.559; C -0.776 -3.209 0.758; H -0.097 -3.394 -0.076; H -0.233 -3.399 1.684; H -1.604 -3.917 0.688"}}, {"species": "C2H5", "spin_in_ωB97M-V": "doublet", "in_PBE0-D3(BJ)": {"bond_lengths_Å": {"C–H": [1.08, 1.09, 1.1], "C–C": [1.48]}, "atoms_Å": "C 0.000 0.000 0.000; H -0.534 0.409 0.847; H -0.582 -0.301 -0.861; C 1.445 -0.302 0.085; H 1.968 0.394 0.744; H 1.925 -0.270 -0.895; H 1.629 -1.309 0.488"}}, {"species": "CH2N", "spin_in_ωB97M-V": "doublet", "in_PBE0-D3(BJ)": {"bond_lengths_Å": {"C–H": [1.1], "C–N": [1.24]}, "atoms_Å": "C 0.000 0.000 0.000; H -0.014 0.587 0.927; H -0.360 -1.035 0.055; N 0.405 0.485 -1.063"}}, {"species": "CH2NCH2", "spin_in_ωB97M-V": "doublet", "in_PBE0-D3(BJ)": {"bond_lengths_Å": {"C–H": [1.08, 1.09], "C–N": [1.31]}, "atoms_Å": "C 0.000 0.000 0.000; H 0.970 0.055 0.503; H -0.132 0.522 -0.940; N -1.008 -0.677 0.498; C -0.855 -1.313 1.636; H 0.088 -1.298 2.189; H -1.691 -1.871 2.042"}}, {"species": "CH3", "spin_in_ωB97M-V": "doublet", "in_PBE0-D3(BJ)": {"bond_lengths_Å": {"C–H": [1.08]}, "atoms_Å": "C 0.000 0.000 0.000; H 0.208 0.568 0.894; H -0.318 -1.029 0.076; H 0.110 0.460 -0.970"}}, {"species": "C2H4", "spin_in_ωB97M-V": "singlet", "in_PBE0-D3(BJ)": {"bond_lengths_Å": {"C–H": [1.08], "C–C": [1.32]}, "atoms_Å": "C 0.000 0.000 0.000; H 0.339 -0.491 0.905; H 0.673 0.726 -0.442; C -1.177 -0.274 -0.539; H -1.516 0.216 -1.444; H -1.849 -1.000 -0.097"}}, {"species": "CH2NH", "spin_in_ωB97M-V": "singlet", "in_PBE0-D3(BJ)": {"bond_lengths_Å": {"C–H": [1.09], "C–N": [1.26], "N–H": [1.02]}, "atoms_Å": "C 0.000 0.000 0.000; H 0.101 -1.061 0.230; H -1.002 0.346 -0.276; N 1.021 0.737 0.068; H 0.791 1.702 -0.169"}}], "relaxed_again_in_plane_waves": {"method": "From the same search, relaxed in rev-vdW-DF2 with the spin held, and with vibrations by finite differences. Its entropy is harmonic, at 1 bar, with softer modes raised to 50 cm⁻¹.", "species": [{"species": "CH3CH2NCH2", "in_rev-vdW-DF2": {"spin": "singlet", "entropy_at_298_K_J_per_mol_K": 294, "wavenumbers_cm⁻¹_(imaginary_as_negative)": "108 231 362 477 705 798 844 1012 1015 1078 1114 1193 1251 1323 1357 1432 1439 1442 1460 1674 2850 2875 2947 2953 3021 3029 3036"}}]}, "notes_on_the_results": {"doubts": ["The total lacks CH3CH2NCH2 → C2H4 + CH2NH, which has no rate but may be faster."]}, "run_times": ["search over shapes, conformers and spins, with the learned potential OrbMol-v2, 7 runs (4 to 11 atoms): 12 to 22 s each on 4 vCPUs (AMD EPYC, Intel Xeon).", "rev-vdW-DF2 relaxations and vibrations in plane waves, in the DFT code (11 atoms): 1,362 s on 8 vCPUs (Intel Xeon).", "single points in four functionals in plane waves, in the DFT code, 8 runs (4 to 11 atoms): 59 to 287 s each on 8 vCPUs (AMD EPYC, Intel Xeon).", "PBE0-D3(BJ) relaxations and vibrations, in the DFT code, 7 runs (4 to 11 atoms): 8 to 139 s each on 4 vCPUs (AMD EPYC, Intel Xeon).", "single points in four functionals, with PBE0's charges and bond orders, in the DFT code, 7 runs (4 to 11 atoms): 8 to 122 s each on 4 vCPUs (AMD EPYC, Intel Xeon).", "survey of the ways to fall apart, with the learned potential OrbMol-v2 (11 atoms): 36 s on 4 vCPUs (Intel Xeon).", "CCSD(T) in a triple-zeta basis, and MP2 in a quadruple-zeta one, in the DFT code (11 atoms): 19 s on 8 vCPUs (AMD EPYC).", "CCSD(T) in a triple-zeta basis, and MP2 in a quadruple-zeta one, in the DFT code, 6 runs (4 to 7 atoms): 4 to 31 s each on 4 vCPUs (AMD EPYC).", "search for a saddle point, with the learned potential OrbMol-v2 (11 atoms): 185 s on 4 vCPUs (Intel Xeon)."]}